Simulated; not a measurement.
{"formula": "MnP4", "space_group": "C2/c", "property": "magnetic ground state among collinear orders", "method": {"name": "r²SCAN", "program": "dft", "known_error": "On metals of V to Ni other than oxides and halides in our tests, it told rightly whether a magnet has a net moment or is an antiferromagnet in 82 of 96, made strong magnets' net moments 14% too large on average, and gave moments to 13 of 22 that have no magnetic order. Its competing phases and elements may have used any of our builds. Put on one zero, their energies agreed within 0.13 meV per atom in nine of ten, but about one magnetic run in fifty ended in another state."}, "notes": ["The moments are spins alone, and a site's is that within a sphere whose radius is about 0.4 of its atom's shortest bond.", "A label such as Mn1 counts that element's sites, in the structure's order.", "A crystal with this formula and space group has been made, but this one began from another, predicted structure, and needn't have the same arrangement of atoms.", "r²SCAN can give a metal moments that are too large, or that the real one lacks, and can choose the wrong order."], "caution": "Some of these results are doubtful; see the notes after them.", "structure": {"cell": {"a": 5.112, "b": 10.562, "c": 11.065, "beta": 92.86}, "sites": [["Mn", "4c", 0.25, 0.25, 0], ["Mn", "4e", 0, 0.5947, 0.25], ["P", "8f", 0.0478, 0.4078, 0.5448], ["P", "8f", 0.0577, 0.1009, 0.5249], ["P", "8f", 0.1958, 0.2493, 0.2111], ["P", "8f", 0.198, 0.0588, 0.7162]], "relaxed_in": "r²SCAN", "starting_structure": "a calculated one from the Alexandria database"}, "values": {"magnetic_order": "ferromagnetic", "kind_of_order_is_decided_in_this_method": false, "net_moment_μB_per_formula_unit": 1.0, "magnetisation_T": 0.16, "site_moments_μB": {"Mn1": 0.98, "Mn2": 1.21}, "spin_polarisation_at_fermi_level_percent": -100, "whole_band_gap_of_the_insulating_spin_eV": 1.0, "list_of_orders": [{"order": "parallel spins", "energy_meV_per_magnetic_atom": 0}, {"order": "spins opposed in none of the Mn1–Mn2 pairs at 3.41 Å, all at 4.78 Å and all of the Mn1–Mn1 pairs at 5.87 Å", "energy_meV_per_magnetic_atom": 4.8}, {"order": "spins opposed in none of the Mn1–Mn2 pairs at 3.41 Å, half at 4.78 Å and half of the Mn1–Mn1 pairs at 5.87 Å", "energy_meV_per_magnetic_atom": 11.9}, {"order": "spins opposed in all of the Mn1–Mn2 pairs at 3.41 Å, half at 4.78 Å and half of the Mn1–Mn1 pairs at 5.87 Å", "energy_meV_per_magnetic_atom": 87}]}, "ground_state": {"method": "r²SCAN", "program": "dft", "energy_above_hull_meV_per_atom": 10}, "notes_on_the_results": {"notes": ["By their coarse meshes of k-points, the list's energies can be several meV off.", "The polarisation is averaged over about 0.1 eV, and is negative since it favours the minority spin.", "The crystal lies 10 meV per atom above another structure of this formula, a measured one (COD 2106585) in space group P-1.", "The magnetic order is undecided, since the lowest states are too close to rank with confidence. One of them has opposed spins and no net moment, and the values are for another.", "This is the lowest state found from 18 collinear starts. The list's distances and energies, per Mn, are from rougher runs with fewer k-points, on the structure relaxed from parallel spins. With the two compared states relaxed and with the full k-points, the best other state lies 3.8 meV per Mn higher. The list leaves out further states, from +40 up.", "It is a half-metal, with its gap in the majority spin."]}}